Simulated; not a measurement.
{"formula": "LaAgNb2O7", "space_group": "I-4m2", "property": "band gap", "method": {"name": "HSE06, without phonons or spin–orbit coupling, but for the values that name the coupling", "program": "dft", "known_error": "In our tests on 25 oxides of early transition metals to which it gave 2 to 4 eV, HSE06 missed the measured gap, mostly an edge of absorption, by 0.4 eV on average, and was usually too wide."}, "notes": ["The change that spin–orbit coupling makes to the gap is from HSE06 made self-consistent with it.", "Coordinates of k are in the reciprocal axes of the conventional cell."], "values": {"band_gap_eV": 2.63, "gap_type": "direct", "valence_top_at": "zone-boundary point k = (0, 0, 1)", "conduction_bottom_at": "zone-boundary point k = (0, 0, 1)", "least_direct_gap_eV": 2.63, "band_gap_with_spin_orbit_eV": 2.47, "valence_top_with_spin_orbit_at": "Γ", "conduction_bottom_with_spin_orbit_at": "Γ", "least_direct_gap_with_spin_orbit_eV": 2.47}, "structure": {"cell": {"a": 3.888, "c": 21.438}, "sites": [["Ag", "2a", 0, 0, 0], ["La", "2c", 0, 0.5, 0.25], ["Nb", "4f", 0, 0.5, 0.6441], ["O", "2d", 0, 0.5, 0.75], ["O", "4e", 0, 0, 0.1633], ["O", "4e", 0, 0, 0.3354], ["O", "4f", 0, 0.5, 0.5609]], "relaxed_in": "r²SCAN", "starting_structure": "a calculated one from the Materials Project"}, "ground_state": {"method": "r²SCAN", "program": "dft", "energy_above_hull_meV_per_atom": 54, "band_gap_eV": 1.51, "magnetic_order": "none"}, "run_times": {"this_property": ["HSE06 single point with band energies (11 atoms, 72 k-points, bands at 2 k-points): 23 s on 16 vCPUs (AMD EPYC).", "r²SCAN+SOC single point with band energies (11 atoms, 49 k-points, with a search for the band edges over many further k-points): 12 s on 16 vCPUs (AMD EPYC).", "HSE06+SOC single point with band energies (11 atoms, 72 k-points, bands at 1 k-point): 94 s on 16 vCPUs (AMD EPYC).", "Together these used 34 vCPU-minutes."]}}